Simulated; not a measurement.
{"film": "amorphous In–Ga oxide (In:Ga = 2:1)", "defect": "one added H", "series": "Added H atoms in amorphous In–Ga oxide (In:Ga = 2:1), from site to site", "method": "Plane-wave PAW DFT in our DFT code, at the one k-point (¼, ¼, ¼) and at the film's own fixed lattice. r²SCAN found the structures, with the middle of a smooth cutoff at 330 eV in the searches and then at 540 eV. HSE06, DD-PBE0 and HISS are single points at those structures, at 510 eV. DD-PBE0 has 1/ε∞ = 0.259 of exact exchange, by the film's calculated ε∞, and HISS is a double range-separated hybrid. An even number of electrons was relaxed without spin, and then tested for a lower magnetic state in r²SCAN, but in the hybrids only at saddles with a narrow gap. \"HSE06, relaxed\" is no single point, but has each structure converged again in HSE06. At each charge DFT relaxed starting structures about the site, and for a full shell that stayed there a learned potential proposed more. The lowest form at the site was taken, which needn't be the lowest in the cell. Where hops were searched, it then settled, step by step, into any lower minimum that it reaches with its electrons kept, either over less than 0.2 eV or, if that minimum is no hop away, by a way no higher than its lowest hop. Values are for the settled form unless they say otherwise. H was searched throughout one sphere, of radius 3.5 Å about an O, so its forms lie at different places. At +1 it's a hydroxyl. At −1 it was searched as H⁻ on metal, and separately as a hydroxyl beside two electrons that metals trap within 4.2 Å of the H, and a level takes the lower of those in each method unless it says otherwise. That second search mostly began by drawing two metals together as the O between them made way. It had no learned potential, hops or settling, so how fast its form arises is unknown, and charge 0 wasn't started from it. A formation energy has the Fermi level at the conduction edge, counts O from ½O₂ and H from ½H₂ at rest, and has Kumagai and Oba's correction for a charge's images. A level (q/q′) is the Fermi level at which those charges tie. Levels are counted from the same method's conduction edge in the perfect cell, with its atoms at rest, so a negative one is in the gap and a positive one in the band. That edge is at Γ, from a 2×2×2 mesh. Electrons that spread over more than a quarter of the atoms are the band's, and give no value. Atoms' shares and charges, lengths and harmonic wavenumbers are r²SCAN's. A free energy adds the ideal gas and three modes for each atom that comes or goes, and no other change in the film's vibrations or edges. To see whether the glass itself had relaxed, each full shell's form was undone, with any missing O put back in the best of up to 25 holes. A form one hop away wasn't, and may include such a gain. It's the end of one of the lowest few hops, and others may end lower. In, Ga and Zn count as bonded to O within 2.65, 2.35 and 2.5 Å, and to H within 2.45, 2.2 and 2.25. A bond to O is broken or made if it passes that by 0.15 Å on both sides. Coordinates are in Å from the O, the vacant site, the H or the middle of two H.", "film's_making": "The film is modelled by 8 cubic, periodic and stoichiometric cells of 180 atoms, with no surface and no hydrogen of their own. A learned potential cooled each from a melt, at 10 K/ps from 1,900 to 700 K, at no pressure. r²SCAN relaxed the cells to zero pressure, though a cube keeps a shear stress of about 1 GPa, and aged them: it put a vacancy (neutral, and +2) or a proton at each O, or a hydride beside each metal atom, relaxed, undid that and relaxed again, and kept any form that was over 0.04 eV lower with no O–O or metal–metal bond. A wider search can still find lower ones. A sputtered or ALD film isn't made so, and its structure may differ.", "known_errors": "At 34 sites r²SCAN's search was repeated with twice the effort and another seed. Of their 60 forms, 49 kept their energy within 0.05 eV. Seven came out lower, by up to 0.4 eV (about 30% of r²SCAN's gap), and four higher, by up to 0.75. Forms in five compositions were relaxed again in cells eight times as large, in r²SCAN at the lower cutoff and with no new search. Some bare vacancies then gave their electrons to the band, and fell by 0.4 to 1.5 eV (30% of r²SCAN's gap or more), so the small cell can hold forms that a film wouldn't. They were all three neutral ones whose filled level lay within 0.3 eV of the conduction edge, three of 13 from there to 0.7, and seven of nine at +1 within 0.6, but none of 13 deeper forms. With electrons kept at the defect, 39 levels moved by 0.05 eV (root mean square; 4% of that gap), and 81 formation energies by 0.06, but 20 others, in which more than five atoms move over 0.5 Å, by 0.18 (15%). At the same structures, 16 r²SCAN levels differed in VASP by 0.04 eV, and 40 formation energies by 0.07 (root mean squares; 3 and 5% of the gap). From each method's conduction edge, 29 levels lay on average 0.57 eV higher in r²SCAN than in the RPA with G₀W₀'s edge, and 0.40 higher in HSE06 (19 and 14% of G₀W₀'s gap). DD-PBE0's and HISS's differed from the RPA's by 2 and 5% of it (root mean squares), though their gaps are 17% wider. Those tests were made before the hydroxyl was searched at −1. With about twice the starts its energy stayed within 0.05 eV at 17 of 24 sites, fell at six, by up to 0.3 eV (about 25% of r²SCAN's gap), and rose at one, by 0.4. A site then also starts from the whole cell's other minima, which lowered about one in eight, by a median of 0.3 eV and up to 1.2. Others may be missed by as much. In cells eight times as large, 20 forms with two electrons trapped beside one H were relaxed again too. Five of the nine whose filled level lay over r²SCAN's conduction edge or within 0.3 eV of it gave them to the band, but none of 11 deeper ones. With their electrons kept, their levels moved by 0.05 eV (root mean square; 3% of r²SCAN's gap). With the hydroxyl, 13 r²SCAN levels differed in VASP by 0.02 eV (2% of the gap), and 11 lay on average 0.57 eV over the RPA's, HSE06's 0.36 over, DD-PBE0's 0.04 under and HISS's 0.06 over (19, 12, 1 and 2% of G₀W₀'s gap). The correction for images puts its whole charge at the H, which by a model of two point charges lowers its level by about 0.02 eV.", "lab_check": "We found no measured thermodynamic level or formation energy of this defect in an amorphous film, so those and their trends with composition are unchecked. r²SCAN and HSE06 make H a shallow donor in crystalline ZnO, In₂O₃ and β-Ga₂O₃, as H or muonium is observed to be, while DD-PBE0 and HISS put its (+1/−1) level 0.3 eV under β-Ga₂O₃'s conduction edge. In dense amorphous InGaZnO₄ each method makes the lowest H⁺ stabler than the lowest H⁻ up to the conduction edge, in all eight cells, and in HSE06 no neutral atom was stable at any of 58 sites, as measured carriers and muons imply. A hydroxyl beside two trapped electrons, which was searched after that check, is stabler than the cell's lowest H⁺ at the edge in one of them in DD-PBE0 and HISS, and in none in r²SCAN or HSE06. With no bar set, H⁻'s filled level there (at the 50 or so sites where it stood out from the valence band) was on average 27% shallower in HSE06 than a measured state that grows with H but may be OH's, and 3 to 6% deeper in HISS and DD-PBE0. Five of hydrogen's harmonic wavenumbers in crystalline ZnO and In₂O₃ were 5.3% from measured ones in r²SCAN (root mean square, with the stretches' anharmonicity taken out), which just misses our bar of 5%. HSE06's gap of amorphous InGaZnO₄ is 21% under measured ones, and DD-PBE0's and HISS's are 8 to 9% over.", "cell": {"atoms": "In48 Ga24 O108", "side_Å": 13.25, "film's_density_g/cm³": 6.44}, "site": "cell 1, site 177, an O that was chosen at random, apart from its cell's others", "cell's_gap_eV": {"r²SCAN": 1.44, "HSE06": 2.44, "DD-PBE0": 3.22, "HISS": 3.4, "HSE06, relaxed": 2.55}, "calculated_static_permittivity_in_the_correction": 14.8, "charges": [{"charge": "+1", "starting_structures": "54, of which 12 went to another place or bonding", "hydrogen_is": "a hydroxyl", "hydrogen": [{"nearest_O_Å": 1.005, "next_O_Å": 1.66, "between_those_O_Å": 2.64, "nearest_O's_metals": "Ga at 1.98 Å (5 O), Ga at 2.10 Å (5 O), In at 2.14 Å (6 O)", "Bader_charge_e": 0.64}], "from_the_chosen_site_Å": 3.5, "film's_change": {"furthest_move": "O by 0.83 Å", "move_over_0.5_Å": "2 O", "bonds_broken": "2 In–O", "bonds_made": "1 Ga–O"}, "atoms_within_3.5_Å_xyz": "H 0.00 0.00 0.00; O -0.71 0.67 0.22; O 0.83 -1.36 -0.45; O -0.08 -0.64 2.40; Ga -2.36 -0.18 -0.75; O -1.27 -0.44 -2.22; Ga -1.29 0.81 2.11; In 0.06 -2.43 1.15; O -2.07 -1.69 0.36; In -0.67 2.72 -0.41; O 2.20 1.02 -1.51; In 2.80 -0.62 -0.45; In 0.10 -2.01 -2.36; O -2.84 1.65 -0.87; Ga 1.14 1.04 -3.07", "H's_wavenumbers_cm⁻¹": [2915, 1148, 1058], "formation_energy_eV": {"r²SCAN": -0.99, "HSE06": -0.93, "DD-PBE0": -0.6, "HISS": -0.65, "HSE06, relaxed": -0.86}, "of_which_the_images'_correction_in_r²SCAN_eV": 0.09}, {"charge": "0", "searched_without": "any start from the hydroxyl beside trapped electrons, which with one electron may be a form too, and the lowest", "starting_structures": "2, of which 2 gave electrons to the conduction band", "no_form": "r²SCAN found none here, and the hybrids weren't tried."}, {"charge": "−1", "searched_as": "H⁻ on metal", "starting_structures": "45, of which 13 gave electrons to the conduction band and 3 went to another place or bonding", "hydrogen_is": "H on metal", "hydrogen": [{"nearest_O_Å": 2.539, "its_metals": "In at 1.91 Å (4 O), In at 1.93 Å (6 O)", "Bader_charge_e": -0.46}], "from_the_chosen_site_Å": 2.68, "film's_change": {"furthest_move": "O by 1.67 Å", "move_over_0.5_Å": "1 O and 1 In", "bonds_broken": "4 In–O", "bonds_made": "1 In–O and 1 Ga–O"}, "atoms_within_3.5_Å_xyz": "H 0.00 0.00 0.00; In -0.77 -1.22 -1.25; In -0.56 1.83 -0.31; Ga 2.09 0.40 -1.31; O 0.00 -0.02 2.54; O -2.06 0.42 -1.48; Ga 1.74 0.20 1.89; O -2.04 -1.52 0.46; O 2.56 -0.38 0.30; O 1.25 1.97 1.16; O 1.22 -1.05 -2.10; O 0.94 1.75 -1.79; O -2.42 1.86 1.05; In -1.16 -1.74 2.46; In -3.32 0.14 0.28", "H's_wavenumbers_cm⁻¹": [1340, 1105, 809], "highest_filled_Kohn–Sham_level_with_over_8%_on_H,_where_near_or_over_the_valence_edge_eV": {"r²SCAN": -1.25, "HSE06": -2.11, "DD-PBE0": -2.87, "HISS": -2.94, "HSE06, relaxed": -2.12}, "formation_energy_eV": {"r²SCAN": 1.4, "HSE06": 1.2, "DD-PBE0": 0.86, "HISS": 0.82, "HSE06, relaxed": 1.17}, "of_which_the_images'_correction_in_r²SCAN_eV": 0.11, "to_add_for_a_free_energy_eV": {"for its H, against 0.05 bar of H₂": {"100 °C": 0.32}}}, {"charge": "−1", "searched_as": "a hydroxyl beside two trapped electrons", "starting_structures": "97, of which 68 gave electrons to the conduction band, 11 went to another place or bonding and 2 trapped their charge elsewhere in the film", "hydrogen_is": "a hydroxyl", "hydrogen": [{"nearest_O_Å": 0.967, "next_O_Å": 2.19, "between_those_O_Å": 2.5, "nearest_O's_metals": "Ga at 1.92 Å (5 O), In at 2.11 Å (6 O)", "Bader_charge_e": 0.57}], "trapped_electrons": {"of_the_highest_filled_level": "In with 3 O has 31% (and gains 0.85 e), In with 4 O has 10% (and gains 0.25 e)", "closest_of_those_metals": "In–In at 2.90 Å, against 3.34 in the perfect film"}, "from_the_chosen_site_Å": 2.25, "film's_change": {"furthest_move": "O by 1.98 Å", "move_over_0.5_Å": "3 O", "bonds_broken": "3 In–O", "bonds_made": "1 In–O"}, "atoms_within_3.5_Å_xyz": "H 0.00 0.00 0.00; O 0.53 -0.81 0.00; O 1.57 1.38 -0.65; O -1.79 1.35 -0.64; Ga 2.39 -0.33 -0.12; In -0.70 -2.36 0.71; O -1.64 -0.69 1.88; In 0.14 1.43 -2.22; O -0.52 1.81 2.06; Ga -0.23 0.06 2.79; O -1.54 -2.06 -1.33; In 0.79 2.71 0.76; In -2.72 -0.34 -1.45; O 1.59 -0.32 2.77; O -1.21 -0.04 -3.07; In -2.80 1.28 1.30; In -0.06 -1.89 -2.90", "H's_wavenumbers_cm⁻¹": [3686, 976, 688], "trapped_electrons'_Kohn–Sham_level_eV": {"r²SCAN": -0.42, "HSE06": -0.95, "DD-PBE0": -1.66, "HISS": -1.45, "HSE06, relaxed": -1.03}, "formation_energy_eV": {"r²SCAN": 0.92, "HSE06": 0.58, "DD-PBE0": 0.23, "HISS": 0.11, "HSE06, relaxed": 0.53}, "of_which_the_images'_correction_in_r²SCAN_eV": 0.04, "to_add_for_a_free_energy_eV": {"for its H, against 0.05 bar of H₂": {"100 °C": 0.45}}, "relaxed_at_+1,_in_r²SCAN_at_the_lower_cutoff": {"over_the_form_given_at_+1_eV": 1.06, "film's_furthest_atom_from_its_first_place_Å": 1.45}}], "level_(+1/−1)_from_the_conduction_edge_eV": {"r²SCAN": 0.95, "HSE06": 0.76, "DD-PBE0": 0.42, "HISS": 0.38, "HSE06, relaxed": 0.69}, "that_level_with_each_form_at_−1_eV": {"searched as H⁻ on metal": {"r²SCAN": 1.2, "HSE06": 1.06, "DD-PBE0": 0.73, "HISS": 0.73, "HSE06, relaxed": 1.01}, "searched as a hydroxyl beside two trapped electrons": {"r²SCAN": 0.95, "HSE06": 0.76, "DD-PBE0": 0.42, "HISS": 0.38, "HSE06, relaxed": 0.69}}, "stable_charge_at_the_conduction_edge,_before_any_hop": {"r²SCAN": "+1", "HSE06": "+1", "DD-PBE0": "+1", "HISS": "+1", "HSE06, relaxed": "+1"}, "those_methods_agree_on_it": true, "repeats": [{"method": "Exact exchange with RPA correlation in our DFT code, on r²SCAN's orbitals, with a screening cutoff of 200 eV and at the same k-point and structures. The program warns of so coarse a mesh, but in one InGaZnO₄ cell a 2×2×2 one moved a level and two barriers by under 0.01 eV (about 1% of a barrier). The gap and the edge are G₀W₀'s, on r²SCAN, with a 2×2×2 mesh and a screening cutoff of 100 eV, and the images' correction is r²SCAN's.", "cell's_gap_eV": 2.74, "level_(+1/−1)_with_the_first_form_at_−1,_from_the_conduction_edge_eV": 0.63}], "notes": ["In the first form at −1, the film doesn't go back once the defect is undone, but in r²SCAN stays 0.54 eV over where it began."], "note_on_the_runs": "A run of rough relaxations has up to four, with the time of all and the steps of the longest.", "run_times": ["rough r²SCAN relaxations of a search, in our DFT code, 30 runs (180 to 181 atoms): 62 to 790 s each on 8 vCPUs (AMD EPYC, Intel Xeon).", "relaxations with a learned potential, and not DFT, 2 runs (181 atoms): 7 to 11 s each on one shared H100.", "r²SCAN relaxation and single point, in our DFT code, 4 runs (180 to 181 atoms): 220 to 353 s each on 8 vCPUs (AMD EPYC, Intel Xeon).", "single points in HSE06, DD-PBE0, HISS, with the search for lower states, in our DFT code, 3 runs (180 to 181 atoms): 38 to 48 s each on one H200.", "HSE06 relaxation and single point, in our DFT code, 3 runs (180 to 181 atoms): 21 to 24 s each on one H200.", "r²SCAN force constants by finite differences, in our DFT code, 3 runs (181 atoms): 209 to 529 s each on 8 vCPUs (AMD EPYC).", "the molecule H₂ in each method, in our DFT code (2 atoms): 61 s on one H200.", "rough r²SCAN relaxations of a search, in our DFT code, 27 runs (180 to 181 atoms): 238 to 3,671 s each on 4 vCPUs (AMD EPYC, Intel Xeon).", "single points in HSE06, DD-PBE0, HISS, with the search for lower states, in our DFT code (181 atoms): 80 s on one H100.", "HSE06 relaxation and single point, in our DFT code (181 atoms): 40 s on one H100.", "single point with r²SCAN, then GW, in our DFT code (180 atoms): 38 s on one H200.", "single point with r²SCAN, then the RPA, in our DFT code, 2 runs (181 atoms): 100 s each on one H200.", "rough r²SCAN relaxations of a search, in our DFT code (180 atoms): 18 s on one H200.", "r²SCAN relaxation and single point, in our DFT code (180 atoms): 16 s on one H200.", "single points in r²SCAN, HSE06, DD-PBE0, HISS, with the search for lower states, in our DFT code (180 atoms): 141 s on one H200.", "single points in HSE06, with the search for lower states, in our DFT code (180 atoms): 38 s on one H200."]}